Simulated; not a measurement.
{"formula": "KInF4", "space_group": "Pnma", "property": "effective masses", "method": {"name": "r²SCAN without spin–orbit coupling or phonons, as the bare bands' conductivity masses, averaged over each edge's carriers at 300 K", "program": "The DFT code and BoltzTraP2 26.3.1", "known_error": "We have no test on bands as narrow as its holes', whose masses depend strongly on the functional, and whose real carriers often hop as small polarons, while in our tests the electrons' masses of 12 semiconductors were 8% off HSE06's."}, "notes": ["A carrier's mass is the harmonic mean over directions.", "The distance to the next band is the least at one k-point, among the states within 0.1 eV of the edge.", "Coordinates of k are in the reciprocal axes of the conventional cell.", "The remaining notes are on the crystal's structure and ground state.", "The gap of a halide in r²SCAN is typically 25 to 35% too narrow, by our tests."], "values": {"electron_mass_mₑ": 0.64, "electron_masses_by_direction_mₑ": {"along c": 0.58, "along b": 0.6, "along a": 0.77}, "electron_density_of_states_mass_mₑ": 0.64, "effective_density_of_conduction_states_at_300_K_per_cm3": 1.3e+19, "conduction_bottom_at": "Γ", "distance_to_the_next_conduction_band_eV": 0.4, "hole_mass_mₑ": 7.7, "hole_masses_by_direction_mₑ": {"along c": 5.7, "along a": 8.0, "along b": 12}, "hole_density_of_states_mass_mₑ": 11, "effective_density_of_valence_states_at_300_K_per_cm3": 8.8e+20, "valence_top_at": "zone-boundary point k = (0.5, 0, 0)", "distance_to_the_next_valence_band_eV": 0.0}, "structure": {"cell": {"a": 12.473, "b": 7.926, "c": 8.183}, "sites": [["K", "4c", 0.0097, 0.25, 0.1225], ["K", "4c", 0.0304, 0.25, 0.6256], ["In", "8d", 0.2459, 0.5013, 0.373], ["F", "4c", 0.2902, 0.25, 0.3186], ["F", "4c", 0.303, 0.25, 0.9256], ["F", "8d", 0.0879, 0.055, 0.3593], ["F", "8d", 0.0964, 0.0578, 0.89], ["F", "8d", 0.242, 0.0627, 0.6231]], "relaxed_in": "r²SCAN", "starting_structure": "a calculated one from the Materials Cloud three-dimensional crystals database, as copied in the data set Massive Atomic Diversity"}, "ground_state": {"method": "r²SCAN", "program": "dft", "energy_above_hull_meV_per_atom": 1, "magnetic_order": "none"}, "notes_on_the_results": {"notes": ["Two bands meet at the valence top, to within 5 meV."]}, "run_times": {"this_property": ["r²SCAN single point with band energies, 7 runs (48 atoms, 18 k-points): from 12 s (bands at 1 k-point) to 2.0 min (bands at 320 k-points) on 16 vCPUs (AMD EPYC), summing to 7.2 min.", "BoltzTraP2, band interpolation and Boltzmann transport (48 atoms, 32 bands, 288 irreducible k-points): 15 s on 4 vCPUs (AMD EPYC).", "Together these used 1.9 vCPU-hours."]}}